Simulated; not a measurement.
{"material": "Cu₂WS₄ on GaSe", "family": "stacked monolayers of unlike semiconductors", "design": {"first": "GaSe", "second": "Cu2WS4"}, "what": "The band offsets of one monolayer on another. The barrier for an electron is the second sheet's conduction edge less the first's, and for a hole the first's valence edge less the second's. Where a sheet's two faces are of different elements, the one named last faces the other sheet. A polar sheet's free structure may be given either way up. No sheet's stability was tested. Structures are Cartesian, in Å.", "method": "Each free sheet is relaxed in r²SCAN+rVV10 within its structure type, after a rough relaxation in PBEsol. Its band edges against the vacuum are HSE06's, with r²SCAN's shift by spin–orbit coupling. A slightly strained common cell, relaxed in r²SCAN+rVV10, adds the dipole that joining makes. It stands for a twisted or incommensurate stack, on which the spacing and binding depend. The sheets' mixing of states and screening of each other are left out, as are excitons, and an alloy is one ordered cell. All is in VASP, without spin polarisation.", "check_against_measurements": {"summary": "No barrier for electrons was scored against a measurement in this family. Five between dichalcogenides of Mo, W or Pt were missed by 0.07 eV on average (Baranowski 2017, Li 2021, Catanzaro 2023, Zhao 2024, Zhang 2025). The one that was found for another sheet, from MoS₂ into BN, is converted from two measurements for holes that disagree (Xing 2020, Huberich 2026), and the calculation is 1.3 eV under their mean. The barrier for holes failed its check, mostly through doubtful measurements that it missed by up to 2.8 eV, as from WSe₂ into SnS₂ (Zribi 2019). It was 0.4 to 0.5 eV too small into BN from three dichalcogenides (Ulstrup 2019, Sushko 2020, Magorrian 2022), and 0.4 too large from MoSe₂ into PbI₂ (Xiao 2020). From WS₂ into GaS it is 0.97 eV, against 0.58 for stoichiometric GaS and 0.92 for a sulphur-poor film (Lu 2021). The least change below is a guess from those misses. No binding energy was checked.", "properties": {"barrier for electrons": {"bar": "unchecked", "least_change_taken_as_resolved": "0.6 eV"}}, "failed": {"barrier for holes": "an error in a change of 1.12 eV, against a bar of 0.35 and 1.07 for predicting no change, mostly through three doubtful measurements among nine"}}, "caution": "Some of these results are doubtful; see the notes after them.", "first": {"name": "GaSe", "formula": "GaSe", "structure_type": "like GaSe, with pairs of bonded cations", "edges_against_the_facing_vacuum_eV": {"r2SCAN": {"valence": -6.069, "conduction": -3.491}, "HSE06": {"valence": -6.356, "conduction": -3.353}, "HSE06_with_spin_orbit_shift": {"valence": -6.333, "conduction": -3.35}}, "edges_in_this_cell's_zone": ["0.28 Å⁻¹ from Γ", "Γ"], "gap_eV": 2.983, "least_direct_gap_eV": 3.05, "vacuum_rise_from_far_to_facing_side_eV": 0.0, "before_relaxing": {"symbols": ["Se", "Ga", "Ga", "Se"], "cell": [[3.7268, 0.0, 0.0], [-1.8634, 3.227503, 0.0], [0.0, 0.0, 18.655148]], "positions": [[0.0, 2.151669, 7.0], [0.0, 0.0, 8.107574], [0.0, 0.0, 10.547574], [0.0, 2.151669, 11.655148]]}, "relaxed": {"symbols": ["Se", "Ga", "Ga", "Se"], "cell": [[3.751026, 0.0, 0.0], [-1.875513, 3.248484, 0.0], [0.0, 0.0, 18.760122]], "positions": [[-0.0, 2.165656, 7.0], [-0.0, 0.0, 8.164081], [-0.0, 0.0, 10.596041], [-0.0, 2.165656, 11.760122]]}}, "second": {"name": "Cu2WS4", "formula": "Cu2WS4", "structure_type": "tetrahedra that share edges", "edges_against_the_facing_vacuum_eV": {"r2SCAN": {"valence": -5.864, "conduction": -4.085}, "HSE06": {"valence": -6.38, "conduction": -3.859}, "HSE06_with_spin_orbit_shift": {"valence": -6.376, "conduction": -3.891}}, "edges_in_this_cell's_zone": ["0.82 Å⁻¹ from Γ", "0.06 Å⁻¹ from Γ"], "gap_eV": 2.485, "least_direct_gap_eV": 2.894, "vacuum_rise_from_far_to_facing_side_eV": 0.0, "before_relaxing": {"symbols": ["Cu", "S", "S", "W", "S", "S", "Cu"], "cell": [[5.444, 0.0, 0.0], [0.0, 5.444, 0.0], [0.0, 0.0, 16.394408]], "positions": [[2.722, 0.0, 8.197204], [1.296216, 1.296216, 7.0], [4.147784, 1.296216, 9.394408], [0.0, 0.0, 8.197204], [1.296216, 4.147784, 9.394408], [4.147784, 4.147784, 7.0], [0.0, 2.722, 8.197204]]}, "relaxed": {"symbols": ["Cu", "S", "S", "W", "S", "S", "Cu"], "cell": [[5.394878, 0.0, 0.0], [0.0, 5.394878, 0.0], [0.0, 0.0, 16.58232]], "positions": [[2.697439, 0.0, 8.29116], [1.288428, 1.288428, 7.0], [4.10645, 1.288428, 9.58232], [0.0, 0.0, 8.29116], [1.288428, 4.10645, 9.58232], [4.10645, 4.10645, 7.0], [0.0, 2.697439, 8.29116]]}}, "alignment": "type II, with electrons in Cu₂WS₄ and holes in GaSe, 2.48 eV apart", "barriers_from_first_into_second_eV": {"electron": -0.503, "hole": 0.004}, "stack": {"principal_strains": [[0.0085, -0.0106], [0.011, -0.0083]], "spacing_A": 3.364, "rigid_binding_meV_per_A2": 12.01, "rise_of_second_sheet_by_the_dipole_eV": 0.039, "before_relaxing": {"symbols": ["Se", "Ga", "Ga", "Se", "Se", "Ga", "Ga", "Se", "Se", "Ga", "Ga", "Se", "Se", "Ga", "Ga", "Se", "Se", "Ga", "Ga", "Se", "Se", "Ga", "Ga", "Se", "Se", "Ga", "Ga", "Se", "Se", "Ga", "Ga", "Se", "Se", "Ga", "Ga", "Se", "Se", "Ga", "Ga", "Se", "Se", "Ga", "Ga", "Se", "Se", "Ga", "Ga", "Se", "Cu", "S", "S", "W", "S", "S", "Cu", "Cu", "S", "S", "W", "S", "S", "Cu", "Cu", "S", "S", "W", "S", "S", "Cu", "Cu", "S", "S", "W", "S", "S", "Cu", "Cu", "S", "S", "W", "S", "S", "Cu"], "cell": [[7.566049, 0.0, 0.0], [-3.783025, 19.283467, 0.0], [0.0, 0.0, 24.681442]], "positions": [[-0.0, 14.998252, 7.0], [-1.891513, 16.069555, 8.164081], [-1.891513, 16.069555, 10.596041], [-0.0, 14.998252, 11.760122], [3.783024, 14.998252, 7.0], [1.891512, 16.069555, 8.164081], [1.891512, 16.069555, 10.596041], [3.783024, 14.998252, 11.760122], [1.891512, 11.784341, 7.0], [-0.0, 12.855644, 8.164081], [-0.0, 12.855644, 10.596041], [1.891512, 11.784341, 11.760122], [-1.891513, 11.784341, 7.0], [3.783024, 12.855644, 8.164081], [3.783024, 12.855644, 10.596041], [-1.891513, 11.784341, 11.760122], [-0.0, 8.57043, 7.0], [-1.891513, 9.641733, 8.164081], [-1.891513, 9.641733, 10.596041], [-0.0, 8.57043, 11.760122], [3.783024, 8.57043, 7.0], [1.891512, 9.641733, 8.164081], [1.891512, 9.641733, 10.596041], [3.783024, 8.57043, 11.760122], [1.891512, 5.356518, 7.0], [-0.0, 6.427822, 8.164081], [-0.0, 6.427822, 10.596041], [1.891512, 5.356518, 11.760122], [5.674537, 5.356518, 7.0], [3.783025, 6.427822, 8.164081], [3.783025, 6.427822, 10.596041], [5.674537, 5.356518, 11.760122], [3.783025, 2.142607, 7.0], [1.891512, 3.213911, 8.164081], [1.891512, 3.213911, 10.596041], [3.783025, 2.142607, 11.760122], [-0.0, 2.142607, 7.0], [5.674537, 3.213911, 8.164081], [5.674537, 3.213911, 10.596041], [-0.0, 2.142607, 11.760122], [-1.891513, 18.212163, 7.0], [0.0, 0.0, 8.164081], [0.0, 0.0, 10.596041], [-1.891513, 18.212163, 11.760122], [1.891512, 18.212163, 7.0], [3.783025, 0.0, 8.164081], [3.783025, 0.0, 10.596041], [1.891512, 18.212163, 11.760122], [-1.581513, 13.668427, 16.390282], [0.31, 13.754629, 17.681442], [-1.666068, 11.74008, 15.099122], [0.31, 15.596773, 16.390282], [2.286068, 11.74008, 15.099122], [0.31, 9.725531, 17.681442], [2.201512, 13.668427, 16.390282], [2.201512, 9.811733, 16.390282], [4.093024, 9.897936, 17.681442], [2.116956, 7.883387, 15.099122], [4.093024, 11.74008, 16.390282], [6.069093, 7.883387, 15.099122], [4.093025, 5.868838, 17.681442], [-1.581513, 9.811733, 16.390282], [5.984537, 5.95504, 16.390282], [0.31, 6.041242, 17.681442], [5.899981, 4.026693, 15.099122], [0.31, 7.883387, 16.390282], [2.286068, 4.026693, 15.099122], [0.31, 2.012144, 17.681442], [2.201512, 5.95504, 16.390282], [2.201512, 2.098347, 16.390282], [4.093025, 2.184549, 17.681442], [2.116957, 0.17, 15.099122], [4.093025, 4.026693, 16.390282], [6.069093, 0.17, 15.099122], [0.31, 17.438917, 17.681442], [5.984537, 2.098347, 16.390282], [2.201512, 17.52512, 16.390282], [4.093024, 17.611322, 17.681442], [2.116956, 15.596773, 15.099122], [0.31, 0.17, 16.390282], [-1.496957, 15.596773, 15.099122], [4.093024, 13.582224, 17.681442], [-1.581513, 17.52512, 16.390282]]}, "relaxed": {"symbols": ["Se", "Ga", "Ga", "Se", "Se", "Ga", "Ga", "Se", "Se", "Ga", "Ga", "Se", "Se", "Ga", "Ga", "Se", "Se", "Ga", "Ga", "Se", "Se", "Ga", "Ga", "Se", "Se", "Ga", "Ga", "Se", "Se", "Ga", "Ga", "Se", "Se", "Ga", "Ga", "Se", "Se", "Ga", "Ga", "Se", "Se", "Ga", "Ga", "Se", "Se", "Ga", "Ga", "Se", "Cu", "S", "S", "W", "S", "S", "Cu", "Cu", "S", "S", "W", "S", "S", "Cu", "Cu", "S", "S", "W", "S", "S", "Cu", "Cu", "S", "S", "W", "S", "S", "Cu", "Cu", "S", "S", "W", "S", "S", "Cu"], "cell": [[7.566049, 0.0, 0.0], [-3.783025, 19.283467, 0.0], [0.0, 0.0, 24.714819]], "positions": [[0.000811, 15.007209, 7.001243], [-1.890041, 16.064866, 8.16833], [-1.888522, 16.06006, 10.600639], [0.004524, 15.000525, 11.767914], [3.783761, 15.005983, 7.00242], [1.892984, 16.064959, 8.168352], [1.89311, 16.060104, 10.600854], [3.78712, 15.001037, 11.769334], [1.891504, 11.790564, 7.000158], [-0.000487, 12.851314, 8.162938], [-0.000386, 12.8538, 10.589834], [1.886667, 11.791467, 11.742382], [-1.892171, 11.790664, 7.000239], [3.782369, 12.850371, 8.163717], [3.782117, 12.852938, 10.59263], [-1.894049, 11.791516, 11.741926], [0.000591, 8.577901, 7.000115], [5.674643, 9.637148, 8.164762], [5.675775, 9.632314, 10.595082], [0.003705, 8.582348, 11.769703], [3.783537, 8.577012, 7.0], [1.892414, 9.637223, 8.164791], [1.891439, 9.632411, 10.595182], [3.786353, 8.582195, 11.770981], [1.891899, 5.363506, 7.004489], [0.000762, 6.426731, 8.168459], [0.000905, 6.42587, 10.601393], [1.89004, 5.367746, 11.765747], [5.674822, 5.363596, 7.004656], [3.78357, 6.426202, 8.168391], [3.783833, 6.425374, 10.602181], [5.674226, 5.367987, 11.765358], [3.783106, 2.150071, 7.001428], [1.891938, 3.208874, 8.167334], [1.89162, 3.206782, 10.604919], [3.784656, 2.146858, 11.77972], [-1.8e-05, 2.150045, 7.00213], [5.674408, 3.208908, 8.16744], [5.674514, 3.206713, 10.605069], [0.001698, 2.147121, 11.779554], [-1.891688, 18.219646, 7.002496], [-0.000141, -0.003828, 8.166868], [-0.000258, -0.004316, 10.601961], [-1.891697, 18.211836, 11.763309], [1.891893, 18.219688, 7.002491], [3.782803, -0.003717, 8.166296], [3.782661, -0.004149, 10.600435], [1.89049, 18.21215, 11.763337], [-1.582875, 13.667536, 16.399182], [0.307813, 13.768173, 17.709213], [-1.647573, 11.737659, 15.147209], [0.307769, 15.59644, 16.427074], [2.280931, 11.73886, 15.140365], [0.311014, 9.707549, 17.709177], [2.198304, 13.666751, 16.398431], [2.200123, 9.808916, 16.398888], [4.093061, 9.905677, 17.714819], [2.123638, 7.880926, 15.118783], [4.096732, 11.738339, 16.440273], [-1.507379, 7.880805, 15.123053], [4.091267, 5.851846, 17.706986], [-1.581122, 9.807135, 16.401216], [5.981743, 5.954892, 16.397292], [0.308225, 6.053976, 17.707434], [5.913002, 4.018842, 15.128276], [0.309124, 7.881029, 16.424118], [2.277555, 4.020915, 15.123822], [0.308313, 1.998359, 17.713384], [2.198779, 5.952691, 16.396476], [2.198391, 2.099306, 16.403507], [4.091071, 2.198335, 17.712026], [2.130302, 0.177516, 15.130958], [4.093741, 4.023285, 16.424855], [6.061457, 0.174964, 15.127818], [0.3088, 17.425523, 17.707647], [5.980606, 2.097112, 16.403985], [2.198312, 17.523077, 16.396402], [4.09251, 17.624921, 17.709132], [2.12111, 15.596513, 15.121376], [0.311025, 0.17189, 16.428017], [-1.506916, 15.597051, 15.123502], [4.091962, 13.571959, 17.713195], [-1.586679, 17.522975, 16.396508]]}}, "notes_on_the_results": {"warnings": ["One barrier is too near zero for this method to settle the type of alignment."]}, "run_times": ["r²SCAN+rVV10 relaxation of a free sheet in VASP, on 9×9 k-points (4 atoms): 320 s on 16 vCPUs (AMD EPYC).", "r²SCAN and HSE06 bands of a free sheet in VASP, on 12×12 k-points (4 atoms): 232 s on 16 vCPUs (AMD EPYC).", "r²SCAN bands of a free sheet with spin–orbit coupling in VASP, on 24×24 k-points (4 atoms): 278 s on 16 vCPUs (AMD EPYC).", "r²SCAN+rVV10 relaxation of a free sheet in VASP, on 6×6 k-points (7 atoms): 570 s on 16 vCPUs (AMD EPYC).", "r²SCAN and HSE06 bands of a free sheet in VASP, on 10×10 k-points (7 atoms): 1,432 s on 16 vCPUs (AMD EPYC).", "r²SCAN bands of a free sheet with spin–orbit coupling in VASP, on 20×20 k-points (7 atoms): 1,313 s on 16 vCPUs (Intel Xeon).", "r²SCAN+rVV10 search for the stack's spacing in VASP, on 3×2 k-points (83 atoms): 690 s on 60 vCPUs (AMD EPYC).", "r²SCAN+rVV10 relaxation of the stack in VASP, on 3×2 k-points (83 atoms): 1,900 s on 60 vCPUs (Intel Xeon).", "r²SCAN+rVV10 energy and dipole of the stack in VASP, on 3×2 k-points (83 atoms): 1,170 s on 60 vCPUs (AMD EPYC).", "r²SCAN+rVV10 energy and dipole of the stack's lower sheet in VASP, on 3×2 k-points (48 atoms): 743 s on 60 vCPUs (Intel Xeon).", "r²SCAN+rVV10 energy and dipole of the stack's upper sheet in VASP, on 3×2 k-points (35 atoms): 405 s on 60 vCPUs (Intel Xeon)."]}